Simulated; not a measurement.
{"material": "amorphous Nb₂Si₂O₉ on GaN", "family": "amorphous insulators on GaN and silicon carbide", "design": {"channel": "GaN", "host": "Nb", "guest": "Si", "share": 0.5, "nitrogen": 0}, "what": "one periodic stack of amorphous Nb₂Si₂O₉ and GaN(0001), with two interfaces", "formula": "Ga120Nb18H18N120O90Si18", "method": "Quenched from the melt with the learned potential PET-MAD, and partly relaxed in r²SCAN with the channel's inner planes held. The barriers use this stack's line-up, HSE06 edges for the channel, and dielectric-dependent PBE0 edges for the vibrating glass. The channel is two mirrored halves, whose backs are capped with hydrogen and face each other across a gap.", "check_against_measurements": {"summary": "Barriers for holes were compared with 18 photoemission values from three groups, mostly of simple oxides on GaN. A change of insulator within one group's values was 0.63 eV off, against 1.03 eV for predicting no change, but among the metal oxides alone it was hardly better than predicting no change. Barriers for electrons failed the same check (1.6 eV off, no better than no change), and oxynitrides, the interface's own dipole and the other properties are unchecked.", "properties": {"barrier for holes": {"bar": "missed, with an error in a change of 0.63 eV, where 0.5 was allowed and predicting no change gives 1.03", "least_change_taken_as_resolved": "0.65 eV"}}, "failed": {"barrier for electrons": "an error in a change of 1.63 eV, against a bar of 0.50 and 1.60 for predicting no change"}}, "known_limit": "Against 12 measured cases on GaN and SiC, ten of this method's conduction edges were within about 0.8 eV, as often high as low. MgO's was about 3 eV too low, and that of an oxide of Al and Ti 1.5 eV too high. So a change in the barrier for electrons between insulators was no better than predicting none.", "caveats": ["By our own rule, a cell is partly crystallised if its cations' strongest Bragg peak is over half a perfect crystal's. Glassy ones have 0.15 to 0.4 of it, and some lie between.", "The hybrid's gaps of these glasses can miss those of real films by about 2 eV either way. Silica's is 9.9 eV against a measured 8.9 (Afanas'ev and Stesmans, 2000), and MgO's barriers on GaN are 2.3 eV for holes and 0.1 for electrons, against a measured 1.2 and 2.8 (Supardan and colleagues, 2019)."], "against_photoemission": "This very pair wasn't compared. In the check's SiO₂ on GaN, the barrier for holes is within 0.1 eV of the median of 2 series of measurements (whose values span 1.2 eV). This design may miss by another amount.", "quench_ps": 13.8, "partly_crystallised": false, "strongest_bragg_peak_of_the_cations": 0.216, "barriers_ev": {"electrons": 0.676, "holes": 2.871}, "r2scan_gap_at_one_k_point_ev": 1.63, "largest_force_left_ev_angstrom": 0.097, "structure_from_learned_potential": {"lattice_angstrom": [[9.567, 5.524, 0.0], [-9.567, 5.524, 0.0], [0.0, 0.0, 49.781]], "sites_fractional": [["Ga", 0.9909, 0.5018, 0.5686], ["Ga", 0.1639, 0.8362, 0.5608], ["Ga", 0.998, 0.0019, 0.5615], ["Ga", 0.1658, 0.3372, 0.5621], ["Ga", 0.3263, 0.6667, 0.5619], ["Ga", 0.328, 0.1679, 0.5627], ["Ga", 0.4977, 0.5016, 0.5616], ["Ga", 0.6592, 0.8323, 0.5638], ["Ga", 0.4948, 0.0026, 0.5634], ["Ga", 0.6591, 0.332, 0.5649], ["Ga", 0.8297, 0.6725, 0.5629], ["Ga", 0.825, 0.1602, 0.5666], ["N", 0.1557, 0.6634, 0.5513], ["N", 0.3288, 0.0028, 0.5495], ["N", 0.164, 0.1703, 0.5499], ["N", 0.3294, 0.5007, 0.5487], ["N", 0.4926, 0.835, 0.5505], ["N", 0.495, 0.3333, 0.5501], ["N", 0.6636, 0.6693, 0.5501], ["N", 0.8297, 0.9991, 0.5508], ["N", 0.6658, 0.1685, 0.5512], ["N", 0.827, 0.5011, 0.5526], ["N", 0.9967, 0.8355, 0.5491], ["N", 0.9935, 0.3343, 0.5542], ["Ga", 0.1642, 0.665, 0.5119], ["Ga", 0.3334, 0.0007, 0.5109], ["Ga", 0.167, 0.1673, 0.511], ["Ga", 0.333, 0.4999, 0.5106], ["Ga", 0.4992, 0.8339, 0.5115], ["Ga", 0.4999, 0.3332, 0.5114], ["Ga", 0.6666, 0.6675, 0.5113], ["Ga", 0.8325, 0.0002, 0.5118], ["Ga", 0.667, 0.1671, 0.5122], ["Ga", 0.8327, 0.4998, 0.5127], ["Ga", 0.9993, 0.8335, 0.5107], ["Ga", 0.998, 0.3336, 0.513], ["N", 0.0, 0.5, 0.4986], ["N", 0.1667, 0.8333, 0.4986], ["N", 0.0, 0.0, 0.4986], ["N", 0.1667, 0.3333, 0.4986], ["N", 0.3333, 0.6667, 0.4986], ["N", 0.3333, 0.1667, 0.4986], ["N", 0.5, 0.5, 0.4986], ["N", 0.6667, 0.8333, 0.4986], ["N", 0.5, 0.0, 0.4986], ["N", 0.6667, 0.3333, 0.4986], ["N", 0.8333, 0.6667, 0.4986], ["N", 0.8333, 0.1667, 0.4986], ["Ga", 0.0, 0.5, 0.4593], ["Ga", 0.1667, 0.8333, 0.4593], ["Ga", 0.0, 0.0, 0.4593], ["Ga", 0.1667, 0.3333, 0.4593], ["Ga", 0.3333, 0.6667, 0.4593], ["Ga", 0.3333, 0.1667, 0.4593], ["Ga", 0.5, 0.5, 0.4593], ["Ga", 0.6667, 0.8333, 0.4593], ["Ga", 0.5, 0.0, 0.4593], ["Ga", 0.6667, 0.3333, 0.4593], ["Ga", 0.8333, 0.6667, 0.4593], ["Ga", 0.8333, 0.1667, 0.4593], ["N", 0.1667, 0.6667, 0.4464], ["N", 0.3333, 1.0, 0.4464], ["N", 0.1667, 0.1667, 0.4464], ["N", 0.3333, 0.5, 0.4464], ["N", 0.5, 0.8333, 0.4464], ["N", 0.5, 0.3333, 0.4464], ["N", 0.6667, 0.6667, 0.4464], ["N", 0.8333, 1.0, 0.4464], ["N", 0.6667, 0.1667, 0.4464], ["N", 0.8333, 0.5, 0.4464], ["N", 0.0, 0.8333, 0.4464], ["N", 1.0, 0.3333, 0.4464], ["Ga", 0.1667, 0.6667, 0.4071], ["Ga", 0.3333, 1.0, 0.4071], ["Ga", 0.1667, 0.1667, 0.4071], ["Ga", 0.3333, 0.5, 0.4071], ["Ga", 0.5, 0.8333, 0.4071], ["Ga", 0.5, 0.3333, 0.4071], ["Ga", 0.6667, 0.6667, 0.4071], ["Ga", 0.8333, 1.0, 0.4071], ["Ga", 0.6667, 0.1667, 0.4071], ["Ga", 0.8333, 0.5, 0.4071], ["Ga", 0.0, 0.8333, 0.4071], ["Ga", 1.0, 0.3333, 0.4071], ["N", 0.0, 0.5, 0.3942], ["N", 0.1667, 0.8333, 0.3942], ["N", 0.0, 0.0, 0.3942], ["N", 0.1667, 0.3333, 0.3942], ["N", 0.3333, 0.6667, 0.3942], ["N", 0.3333, 0.1667, 0.3942], ["N", 0.5, 0.5, 0.3942], ["N", 0.6667, 0.8333, 0.3942], ["N", 0.5, 0.0, 0.3942], ["N", 0.6667, 0.3333, 0.3942], ["N", 0.8333, 0.6667, 0.3942], ["N", 0.8333, 0.1667, 0.3942], ["Ga", 0.0, 0.5, 0.3549], ["Ga", 0.1667, 0.8333, 0.3549], ["Ga", 0.0, 0.0, 0.3549], ["Ga", 0.1667, 0.3333, 0.3549], ["Ga", 0.3333, 0.6667, 0.3549], ["Ga", 0.3333, 0.1667, 0.3549], ["Ga", 0.5, 0.5, 0.3549], ["Ga", 0.6667, 0.8333, 0.3549], ["Ga", 0.5, 0.0, 0.3549], ["Ga", 0.6667, 0.3333, 0.3549], ["Ga", 0.8333, 0.6667, 0.3549], ["Ga", 0.8333, 0.1667, 0.3549], ["N", 0.1667, 0.6667, 0.3421], ["N", 0.3333, 1.0, 0.3421], ["N", 0.1667, 0.1667, 0.3421], ["N", 0.3333, 0.5, 0.3421], ["N", 0.5, 0.8333, 0.3421], ["N", 0.5, 0.3333, 0.3421], ["N", 0.6667, 0.6667, 0.3421], ["N", 0.8333, 1.0, 0.3421], ["N", 0.6667, 0.1667, 0.3421], ["N", 0.8333, 0.5, 0.3421], ["N", 0.0, 0.8333, 0.3421], ["N", 1.0, 0.3333, 0.3421], ["H", 0.3333, 1.0, 0.3216], ["H", 0.1667, 0.1667, 0.3216], ["H", 0.3333, 0.5, 0.3216], ["H", 0.5, 0.8333, 0.3216], ["H", 0.6667, 0.6667, 0.3216], ["H", 0.6667, 0.1667, 0.3216], ["H", 0.8333, 0.5, 0.3216], ["H", 0.0, 0.8333, 0.3216], ["H", 1.0, 0.3333, 0.3216], ["Ga", 0.9971, 0.5006, 0.9985], ["Ga", 0.1669, 0.8345, 0.9987], ["Ga", 0.0021, 0.0009, 0.0006], ["Ga", 0.1672, 0.3327, 0.0003], ["Ga", 0.3346, 0.6685, 0.0001], ["Ga", 0.3376, 0.1687, 0.0014], ["Ga", 0.503, 0.4993, 0.9996], ["Ga", 0.6726, 0.8341, 0.9981], ["Ga", 0.5033, 0.0033, 0.0009], ["Ga", 0.6664, 0.3343, 0.0006], ["Ga", 0.8344, 0.667, 0.0015], ["Ga", 0.8322, 0.1671, 0.0005], ["N", 0.1651, 0.6662, 0.012], ["N", 0.3334, 0.9986, 0.0131], ["N", 0.1672, 0.1666, 0.013], ["N", 0.3337, 0.5007, 0.0117], ["N", 0.5056, 0.8345, 0.0121], ["N", 0.5015, 0.3351, 0.0149], ["N", 0.6663, 0.6672, 0.0131], ["N", 0.8361, 0.0017, 0.0128], ["N", 0.6673, 0.1681, 0.0136], ["N", 0.8339, 0.5003, 0.0132], ["N", 0.0051, 0.8371, 0.0134], ["N", 0.001, 0.3356, 0.0121], ["Ga", 0.166, 0.6666, 0.0514], ["Ga", 0.333, 0.9995, 0.052], ["Ga", 0.1667, 0.1664, 0.0522], ["Ga", 0.3339, 0.5002, 0.0516], ["Ga", 0.5016, 0.8335, 0.0516], ["Ga", 0.5006, 0.3339, 0.0527], ["Ga", 0.6662, 0.6667, 0.0519], ["Ga", 0.8333, 0.9997, 0.0519], ["Ga", 0.6666, 0.167, 0.0523], ["Ga", 0.8334, 0.4998, 0.0521], ["Ga", 0.0015, 0.8342, 0.0522], ["Ga", 0.0, 0.3341, 0.0516], ["N", 0.0, 0.5, 0.065], ["N", 0.1667, 0.8333, 0.065], ["N", 0.0, 0.0, 0.065], ["N", 0.1667, 0.3333, 0.065], ["N", 0.3333, 0.6667, 0.065], ["N", 0.3333, 0.1667, 0.065], ["N", 0.5, 0.5, 0.065], ["N", 0.6667, 0.8333, 0.065], ["N", 0.5, 0.0, 0.065], ["N", 0.6667, 0.3333, 0.065], ["N", 0.8333, 0.6667, 0.065], ["N", 0.8333, 0.1667, 0.065], ["Ga", 0.0, 0.5, 0.1043], ["Ga", 0.1667, 0.8333, 0.1043], ["Ga", 0.0, 0.0, 0.1043], ["Ga", 0.1667, 0.3333, 0.1043], ["Ga", 0.3333, 0.6667, 0.1043], ["Ga", 0.3333, 0.1667, 0.1043], ["Ga", 0.5, 0.5, 0.1043], ["Ga", 0.6667, 0.8333, 0.1043], ["Ga", 0.5, 0.0, 0.1043], ["Ga", 0.6667, 0.3333, 0.1043], ["Ga", 0.8333, 0.6667, 0.1043], ["Ga", 0.8333, 0.1667, 0.1043], ["N", 0.1667, 0.6667, 0.1172], ["N", 0.3333, 1.0, 0.1172], ["N", 0.1667, 0.1667, 0.1172], ["N", 0.3333, 0.5, 0.1172], ["N", 0.5, 0.8333, 0.1172], ["N", 0.5, 0.3333, 0.1172], ["N", 0.6667, 0.6667, 0.1172], ["N", 0.8333, 1.0, 0.1172], ["N", 0.6667, 0.1667, 0.1172], ["N", 0.8333, 0.5, 0.1172], ["N", 0.0, 0.8333, 0.1172], ["N", 1.0, 0.3333, 0.1172], ["Ga", 0.1667, 0.6667, 0.1565], ["Ga", 0.3333, 1.0, 0.1565], ["Ga", 0.1667, 0.1667, 0.1565], ["Ga", 0.3333, 0.5, 0.1565], ["Ga", 0.5, 0.8333, 0.1565], ["Ga", 0.5, 0.3333, 0.1565], ["Ga", 0.6667, 0.6667, 0.1565], ["Ga", 0.8333, 1.0, 0.1565], ["Ga", 0.6667, 0.1667, 0.1565], ["Ga", 0.8333, 0.5, 0.1565], ["Ga", 0.0, 0.8333, 0.1565], ["Ga", 1.0, 0.3333, 0.1565], ["N", 0.0, 0.5, 0.1694], ["N", 0.1667, 0.8333, 0.1694], ["N", 0.0, 0.0, 0.1694], ["N", 0.1667, 0.3333, 0.1694], ["N", 0.3333, 0.6667, 0.1694], ["N", 0.3333, 0.1667, 0.1694], ["N", 0.5, 0.5, 0.1694], ["N", 0.6667, 0.8333, 0.1694], ["N", 0.5, 0.0, 0.1694], ["N", 0.6667, 0.3333, 0.1694], ["N", 0.8333, 0.6667, 0.1694], ["N", 0.8333, 0.1667, 0.1694], ["Ga", 0.0, 0.5, 0.2087], ["Ga", 0.1667, 0.8333, 0.2087], ["Ga", 0.0, 0.0, 0.2087], ["Ga", 0.1667, 0.3333, 0.2087], ["Ga", 0.3333, 0.6667, 0.2087], ["Ga", 0.3333, 0.1667, 0.2087], ["Ga", 0.5, 0.5, 0.2087], ["Ga", 0.6667, 0.8333, 0.2087], ["Ga", 0.5, 0.0, 0.2087], ["Ga", 0.6667, 0.3333, 0.2087], ["Ga", 0.8333, 0.6667, 0.2087], ["Ga", 0.8333, 0.1667, 0.2087], ["N", 0.1667, 0.6667, 0.2215], ["N", 0.3333, 1.0, 0.2215], ["N", 0.1667, 0.1667, 0.2215], ["N", 0.3333, 0.5, 0.2215], ["N", 0.5, 0.8333, 0.2215], ["N", 0.5, 0.3333, 0.2215], ["N", 0.6667, 0.6667, 0.2215], ["N", 0.8333, 1.0, 0.2215], ["N", 0.6667, 0.1667, 0.2215], ["N", 0.8333, 0.5, 0.2215], ["N", 0.0, 0.8333, 0.2215], ["N", 1.0, 0.3333, 0.2215], ["H", 0.3333, 1.0, 0.242], ["H", 0.1667, 0.1667, 0.242], ["H", 0.3333, 0.5, 0.242], ["H", 0.5, 0.8333, 0.242], ["H", 0.6667, 0.6667, 0.242], ["H", 0.6667, 0.1667, 0.242], ["H", 0.8333, 0.5, 0.242], ["H", 0.0, 0.8333, 0.242], ["H", 1.0, 0.3333, 0.242], ["O", 0.4768, 0.1374, 0.7854], ["O", 0.4703, 0.0306, 0.5985], ["O", 0.655, 0.0394, 0.9187], ["O", 0.5608, 0.7522, 0.7864], ["O", 0.6414, 0.3282, 0.9644], ["Si", 0.344, 0.5137, 0.6078], ["O", 0.818, 0.8671, 0.789], ["Nb", 0.0885, 0.1665, 0.9363], ["O", 0.995, 0.131, 0.688], ["O", 0.865, 0.7065, 0.9663], ["Nb", 0.4383, 0.9581, 0.6548], ["O", 0.7544, 0.2462, 0.8118], ["O", 0.9722, 0.495, 0.9621], ["O", 0.2149, 0.3463, 0.6004], ["Nb", 0.7077, 0.8563, 0.8167], ["Nb", 0.6729, 0.8395, 0.7579], ["Si", 0.2865, 0.723, 0.8533], ["O", 0.3582, 0.1937, 0.9654], ["O", 0.9562, 0.8638, 0.6973], ["Nb", 0.2946, 0.0117, 0.8629], ["O", 0.6441, 0.0854, 0.8669], ["O", 0.8206, 0.9396, 0.6382], ["O", 0.466, 0.9337, 0.7653], ["O", 0.5366, 0.8034, 0.7288], ["O", 0.4573, 0.8362, 0.6855], ["O", 0.6107, 0.9795, 0.6412], ["Nb", 0.7832, 0.1571, 0.842], ["O", 0.9623, 0.4381, 0.7294], ["Si", 0.9225, 0.4725, 0.932], ["O", 0.7194, 0.8755, 0.6883], ["Si", 0.8386, 0.665, 0.9025], ["O", 0.9122, 0.1098, 0.9214], ["O", 0.36, 0.535, 0.6405], ["O", 0.4528, 0.8145, 0.8579], ["Nb", 0.906, 0.9629, 0.6726], ["O", 0.33, 0.1702, 0.6018], ["O", 0.4016, 0.0392, 0.8359], ["O", 0.0259, 0.4685, 0.6546], ["O", 0.4677, 0.1409, 0.6436], ["O", 0.2918, 0.6151, 0.597], ["O", 0.2951, 0.8289, 0.6393], ["O", 0.7695, 0.6125, 0.6918], ["O", 0.8542, 0.7326, 0.5988], ["O", 0.4843, 0.5218, 0.5976], ["O", 0.5059, 0.4728, 0.9635], ["O", 0.8457, 0.032, 0.837], ["Si", 0.5023, 0.3299, 0.9544], ["Si", 0.356, 0.9885, 0.7727], ["Nb", 0.4, 0.9186, 0.7199], ["O", 0.7165, 0.8371, 0.962], ["O", 0.2902, 0.2657, 0.6515], ["O", 0.2374, 0.7234, 0.7272], ["Si", 0.3678, 0.1735, 0.9068], ["O", 0.636, 0.8416, 0.5994], ["Nb", 0.0316, 0.3189, 0.6716], ["O", 0.374, 0.0279, 0.9038], ["O", 0.223, 0.8075, 0.8682], ["O", 0.4028, 0.7988, 0.911], ["O", 0.4928, 0.6169, 0.6904], ["O", 0.8513, 0.3098, 0.9211], ["O", 0.071, 0.6252, 0.7803], ["O", 0.956, 0.7153, 0.8788], ["Nb", 0.3435, 0.8441, 0.9454], ["Si", 0.6866, 0.7195, 0.8652], ["O", 0.3339, 0.6951, 0.9633], ["O", 0.7839, 0.447, 0.6524], ["Si", 0.4782, 0.1687, 0.6116], ["O", 0.0116, 0.7261, 0.8245], ["O", 0.0417, 0.0263, 0.5985], ["O", 0.8588, 0.2533, 0.6904], ["O", 0.5983, 0.081, 0.7168], ["Nb", 0.3863, 0.451, 0.6697], ["O", 0.1882, 0.8394, 0.961], ["Si", 0.9847, 0.8001, 0.8506], ["O", 0.937, 0.3065, 0.862], ["Si", 0.8518, 0.728, 0.7147], ["O", 0.8061, 0.154, 0.9647], ["O", 0.5443, 0.4272, 0.6679], ["O", 0.7356, 0.0287, 0.7613], ["O", 0.7341, 0.2628, 0.7575], ["O", 0.3511, 0.9805, 0.6908], ["O", 0.8621, 0.8004, 0.9199], ["Nb", 0.1623, 0.1731, 0.6242], ["O", 0.1475, 0.8456, 0.5977], ["O", 0.1068, 0.9604, 0.8516], ["O", 0.6921, 0.609, 0.8853], ["O", 0.989, 0.6877, 0.6423], ["O", 0.5903, 0.6891, 0.8389], ["O", 0.7534, 0.7516, 0.7355], ["Si", 0.8499, 0.8272, 0.9519], ["O", 0.4847, 0.9852, 0.9638], ["Nb", 0.5578, 0.9114, 0.8901], ["Si", 0.9361, 0.5224, 0.6364], ["O", 0.0369, 0.2285, 0.64], ["O", 0.3081, 0.9963, 0.7421], ["O", 0.0726, 0.9915, 0.647], ["O", 0.2094, 0.4003, 0.6878], ["O", 0.9919, 0.9885, 0.9607], ["O", 0.0615, 0.5396, 0.9115], ["O", 0.2228, 0.5629, 0.8656], ["O", 0.1429, 0.2924, 0.9632], ["Si", 0.7161, 0.9728, 0.6191], ["O", 0.1438, 0.3278, 0.9062], ["O", 0.6713, 0.8321, 0.8843], ["O", 0.6379, 0.9875, 0.8124], ["O", 0.8342, 0.5424, 0.9205], ["O", 0.8338, 0.7973, 0.8467], ["O", 0.2398, 0.7019, 0.8218], ["Si", 0.136, 0.7378, 0.8053], ["O", 0.3543, 0.2017, 0.8753], ["O", 0.9461, 0.4937, 0.6051], ["O", 0.4888, 0.3068, 0.9218], ["O", 0.6105, 0.3089, 0.6005], ["O", 0.8033, 0.1179, 0.6025], ["O", 0.2214, 0.891, 0.791], ["Nb", 0.6405, 0.1176, 0.7834], ["Si", 0.6981, 0.4624, 0.677], ["Nb", 0.0115, 0.8337, 0.619], ["O", 0.2097, 0.1244, 0.9188], ["Nb", 0.7501, 0.2588, 0.7192], ["O", 0.9495, 0.688, 0.7328], ["Si", 0.7977, 0.1524, 0.9331], ["Nb", 0.0825, 0.424, 0.887], ["O", 0.6792, 0.3588, 0.7025], ["Si", 0.5579, 0.7811, 0.6968], ["Nb", 0.0611, 0.6143, 0.7424]]}, "structure_after_r2scan": {"lattice_angstrom": [[9.567, 5.524, 0.0], [-9.567, 5.524, 0.0], [0.0, 0.0, 49.781]], "sites_fractional": [["Ga", 0.9933, 0.5001, 0.5684], ["Ga", 0.1669, 0.8351, 0.561], ["Ga", 0.0014, 0.0015, 0.5618], ["Ga", 0.1696, 0.3367, 0.5625], ["Ga", 0.3297, 0.6657, 0.5625], ["Ga", 0.3322, 0.1672, 0.5626], ["Ga", 0.5016, 0.5013, 0.5615], ["Ga", 0.6628, 0.8323, 0.564], ["Ga", 0.4984, 0.0017, 0.5631], ["Ga", 0.6625, 0.331, 0.565], ["Ga", 0.8329, 0.6719, 0.5629], ["Ga", 0.8282, 0.1591, 0.5668], ["N", 0.1592, 0.6624, 0.5517], ["N", 0.3316, 0.002, 0.5495], ["N", 0.1679, 0.1702, 0.5502], ["N", 0.3326, 0.5002, 0.549], ["N", 0.4958, 0.8338, 0.5507], ["N", 0.4984, 0.3326, 0.5502], ["N", 0.667, 0.6695, 0.5502], ["N", 0.8331, 0.9987, 0.5509], ["N", 0.6695, 0.168, 0.5512], ["N", 0.8299, 0.5005, 0.5526], ["N", 0.0002, 0.8353, 0.5493], ["N", 0.997, 0.3334, 0.5543], ["Ga", 0.1649, 0.6649, 0.5119], ["Ga", 0.3336, 0.0006, 0.5109], ["Ga", 0.1674, 0.1674, 0.511], ["Ga", 0.3333, 0.4999, 0.5107], ["Ga", 0.4996, 0.8336, 0.5116], ["Ga", 0.5002, 0.3332, 0.5113], ["Ga", 0.6671, 0.6677, 0.5113], ["Ga", 0.8329, 0.0001, 0.5118], ["Ga", 0.6677, 0.1672, 0.5121], ["Ga", 0.833, 0.4997, 0.5126], ["Ga", 0.9997, 0.8335, 0.5107], ["Ga", 0.9986, 0.3334, 0.513], ["N", 0.0, 0.5, 0.4986], ["N", 0.1667, 0.8333, 0.4986], ["N", 0.0, 0.0, 0.4986], ["N", 0.1667, 0.3333, 0.4986], ["N", 0.3333, 0.6667, 0.4986], ["N", 0.3333, 0.1667, 0.4986], ["N", 0.5, 0.5, 0.4986], ["N", 0.6667, 0.8333, 0.4986], ["N", 0.5, 0.0, 0.4986], ["N", 0.6667, 0.3333, 0.4986], ["N", 0.8333, 0.6667, 0.4986], ["N", 0.8333, 0.1667, 0.4986], ["Ga", 0.0, 0.5, 0.4593], ["Ga", 0.1667, 0.8333, 0.4593], ["Ga", 0.0, 0.0, 0.4593], ["Ga", 0.1667, 0.3333, 0.4593], ["Ga", 0.3333, 0.6667, 0.4593], ["Ga", 0.3333, 0.1667, 0.4593], ["Ga", 0.5, 0.5, 0.4593], ["Ga", 0.6667, 0.8333, 0.4593], ["Ga", 0.5, 0.0, 0.4593], ["Ga", 0.6667, 0.3333, 0.4593], ["Ga", 0.8333, 0.6667, 0.4593], ["Ga", 0.8333, 0.1667, 0.4593], ["N", 0.1667, 0.6667, 0.4464], ["N", 0.3333, 1.0, 0.4464], ["N", 0.1667, 0.1667, 0.4464], ["N", 0.3333, 0.5, 0.4464], ["N", 0.5, 0.8333, 0.4464], ["N", 0.5, 0.3333, 0.4464], ["N", 0.6667, 0.6667, 0.4464], ["N", 0.8333, 1.0, 0.4464], ["N", 0.6667, 0.1667, 0.4464], ["N", 0.8333, 0.5, 0.4464], ["N", 0.0, 0.8333, 0.4464], ["N", 1.0, 0.3333, 0.4464], ["Ga", 0.1667, 0.6667, 0.4071], ["Ga", 0.3333, 1.0, 0.4071], ["Ga", 0.1667, 0.1667, 0.4071], ["Ga", 0.3333, 0.5, 0.4071], ["Ga", 0.5, 0.8333, 0.4071], ["Ga", 0.5, 0.3333, 0.4071], ["Ga", 0.6667, 0.6667, 0.4071], ["Ga", 0.8333, 1.0, 0.4071], ["Ga", 0.6667, 0.1667, 0.4071], ["Ga", 0.8333, 0.5, 0.4071], ["Ga", 0.0, 0.8333, 0.4071], ["Ga", 1.0, 0.3333, 0.4071], ["N", 0.0, 0.5, 0.3942], ["N", 0.1667, 0.8333, 0.3942], ["N", 0.0, 0.0, 0.3942], ["N", 0.1667, 0.3333, 0.3942], ["N", 0.3333, 0.6667, 0.3942], ["N", 0.3333, 0.1667, 0.3942], ["N", 0.5, 0.5, 0.3942], ["N", 0.6667, 0.8333, 0.3942], ["N", 0.5, 0.0, 0.3942], ["N", 0.6667, 0.3333, 0.3942], ["N", 0.8333, 0.6667, 0.3942], ["N", 0.8333, 0.1667, 0.3942], ["Ga", 0.0, 0.5, 0.3549], ["Ga", 0.1667, 0.8333, 0.3549], ["Ga", 0.0, 0.0, 0.3549], ["Ga", 0.1667, 0.3333, 0.3549], ["Ga", 0.3333, 0.6667, 0.3549], ["Ga", 0.3333, 0.1667, 0.3549], ["Ga", 0.5, 0.5, 0.3549], ["Ga", 0.6667, 0.8333, 0.3549], ["Ga", 0.5, 0.0, 0.3549], ["Ga", 0.6667, 0.3333, 0.3549], ["Ga", 0.8333, 0.6667, 0.3549], ["Ga", 0.8333, 0.1667, 0.3549], ["N", 0.1667, 0.6667, 0.3421], ["N", 0.3333, 1.0, 0.3421], ["N", 0.1667, 0.1667, 0.3421], ["N", 0.3333, 0.5, 0.3421], ["N", 0.5, 0.8333, 0.3421], ["N", 0.5, 0.3333, 0.3421], ["N", 0.6667, 0.6667, 0.3421], ["N", 0.8333, 1.0, 0.3421], ["N", 0.6667, 0.1667, 0.3421], ["N", 0.8333, 0.5, 0.3421], ["N", 0.0, 0.8333, 0.3421], ["N", 1.0, 0.3333, 0.3421], ["H", 0.3333, 1.0, 0.3216], ["H", 0.1667, 0.1667, 0.3216], ["H", 0.3333, 0.5, 0.3216], ["H", 0.5, 0.8333, 0.3216], ["H", 0.6667, 0.6667, 0.3216], ["H", 0.6667, 0.1667, 0.3216], ["H", 0.8333, 0.5, 0.3216], ["H", 0.0, 0.8333, 0.3216], ["H", 1.0, 0.3333, 0.3216], ["Ga", 0.998, 0.4991, 0.9992], ["Ga", 0.1678, 0.8337, 0.9986], ["Ga", 0.0027, 0.999, 0.001], ["Ga", 0.1669, 0.3314, 0.0006], ["Ga", 0.3353, 0.6696, 0.9992], ["Ga", 0.3367, 0.1674, 0.0016], ["Ga", 0.5029, 0.4984, 0.9993], ["Ga", 0.6743, 0.8329, 0.9977], ["Ga", 0.5037, 0.0023, 0.001], ["Ga", 0.6663, 0.3325, 0.001], ["Ga", 0.8349, 0.665, 0.0019], ["Ga", 0.8328, 0.1662, 0.0003], ["N", 0.166, 0.666, 0.0119], ["N", 0.3341, 0.9983, 0.013], ["N", 0.1672, 0.1653, 0.0132], ["N", 0.3341, 0.501, 0.0113], ["N", 0.5071, 0.834, 0.0117], ["N", 0.501, 0.3341, 0.0147], ["N", 0.6666, 0.6659, 0.0129], ["N", 0.8366, 0.0006, 0.0126], ["N", 0.6682, 0.1669, 0.0136], ["N", 0.8341, 0.4984, 0.0134], ["N", 0.0055, 0.8355, 0.0135], ["N", 0.001, 0.3338, 0.0124], ["Ga", 0.1663, 0.6668, 0.0515], ["Ga", 0.333, 0.9994, 0.0521], ["Ga", 0.1667, 0.1663, 0.0524], ["Ga", 0.334, 0.5005, 0.0514], ["Ga", 0.5017, 0.8334, 0.0514], ["Ga", 0.5005, 0.3339, 0.0527], ["Ga", 0.666, 0.6666, 0.0519], ["Ga", 0.8332, 0.9996, 0.0518], ["Ga", 0.6666, 0.1669, 0.0524], ["Ga", 0.8333, 0.4995, 0.0523], ["Ga", 0.0016, 0.834, 0.0523], ["Ga", 0.9999, 0.3336, 0.0518], ["N", 0.0, 0.5, 0.065], ["N", 0.1667, 0.8333, 0.065], ["N", 0.0, 0.0, 0.065], ["N", 0.1667, 0.3333, 0.065], ["N", 0.3333, 0.6667, 0.065], ["N", 0.3333, 0.1667, 0.065], ["N", 0.5, 0.5, 0.065], ["N", 0.6667, 0.8333, 0.065], ["N", 0.5, 0.0, 0.065], ["N", 0.6667, 0.3333, 0.065], ["N", 0.8333, 0.6667, 0.065], ["N", 0.8333, 0.1667, 0.065], ["Ga", 0.0, 0.5, 0.1043], ["Ga", 0.1667, 0.8333, 0.1043], ["Ga", 0.0, 0.0, 0.1043], ["Ga", 0.1667, 0.3333, 0.1043], ["Ga", 0.3333, 0.6667, 0.1043], ["Ga", 0.3333, 0.1667, 0.1043], ["Ga", 0.5, 0.5, 0.1043], ["Ga", 0.6667, 0.8333, 0.1043], ["Ga", 0.5, 0.0, 0.1043], ["Ga", 0.6667, 0.3333, 0.1043], ["Ga", 0.8333, 0.6667, 0.1043], ["Ga", 0.8333, 0.1667, 0.1043], ["N", 0.1667, 0.6667, 0.1172], ["N", 0.3333, 1.0, 0.1172], ["N", 0.1667, 0.1667, 0.1172], ["N", 0.3333, 0.5, 0.1172], ["N", 0.5, 0.8333, 0.1172], ["N", 0.5, 0.3333, 0.1172], ["N", 0.6667, 0.6667, 0.1172], ["N", 0.8333, 1.0, 0.1172], ["N", 0.6667, 0.1667, 0.1172], ["N", 0.8333, 0.5, 0.1172], ["N", 0.0, 0.8333, 0.1172], ["N", 1.0, 0.3333, 0.1172], ["Ga", 0.1667, 0.6667, 0.1565], ["Ga", 0.3333, 1.0, 0.1565], ["Ga", 0.1667, 0.1667, 0.1565], ["Ga", 0.3333, 0.5, 0.1565], ["Ga", 0.5, 0.8333, 0.1565], ["Ga", 0.5, 0.3333, 0.1565], ["Ga", 0.6667, 0.6667, 0.1565], ["Ga", 0.8333, 1.0, 0.1565], ["Ga", 0.6667, 0.1667, 0.1565], ["Ga", 0.8333, 0.5, 0.1565], ["Ga", 0.0, 0.8333, 0.1565], ["Ga", 1.0, 0.3333, 0.1565], ["N", 0.0, 0.5, 0.1694], ["N", 0.1667, 0.8333, 0.1694], ["N", 0.0, 0.0, 0.1694], ["N", 0.1667, 0.3333, 0.1694], ["N", 0.3333, 0.6667, 0.1694], ["N", 0.3333, 0.1667, 0.1694], ["N", 0.5, 0.5, 0.1694], ["N", 0.6667, 0.8333, 0.1694], ["N", 0.5, 0.0, 0.1694], ["N", 0.6667, 0.3333, 0.1694], ["N", 0.8333, 0.6667, 0.1694], ["N", 0.8333, 0.1667, 0.1694], ["Ga", 0.0, 0.5, 0.2087], ["Ga", 0.1667, 0.8333, 0.2087], ["Ga", 0.0, 0.0, 0.2087], ["Ga", 0.1667, 0.3333, 0.2087], ["Ga", 0.3333, 0.6667, 0.2087], ["Ga", 0.3333, 0.1667, 0.2087], ["Ga", 0.5, 0.5, 0.2087], ["Ga", 0.6667, 0.8333, 0.2087], ["Ga", 0.5, 0.0, 0.2087], ["Ga", 0.6667, 0.3333, 0.2087], ["Ga", 0.8333, 0.6667, 0.2087], ["Ga", 0.8333, 0.1667, 0.2087], ["N", 0.1667, 0.6667, 0.2215], ["N", 0.3333, 1.0, 0.2215], ["N", 0.1667, 0.1667, 0.2215], ["N", 0.3333, 0.5, 0.2215], ["N", 0.5, 0.8333, 0.2215], ["N", 0.5, 0.3333, 0.2215], ["N", 0.6667, 0.6667, 0.2215], ["N", 0.8333, 1.0, 0.2215], ["N", 0.6667, 0.1667, 0.2215], ["N", 0.8333, 0.5, 0.2215], ["N", 0.0, 0.8333, 0.2215], ["N", 1.0, 0.3333, 0.2215], ["H", 0.3333, 1.0, 0.242], ["H", 0.1667, 0.1667, 0.242], ["H", 0.3333, 0.5, 0.242], ["H", 0.5, 0.8333, 0.242], ["H", 0.6667, 0.6667, 0.242], ["H", 0.6667, 0.1667, 0.242], ["H", 0.8333, 0.5, 0.242], ["H", 0.0, 0.8333, 0.242], ["H", 1.0, 0.3333, 0.242], ["O", 0.4955, 0.1267, 0.7873], ["O", 0.4775, 0.0272, 0.5983], ["O", 0.6687, 0.0398, 0.9179], ["O", 0.5857, 0.7506, 0.7862], ["O", 0.6371, 0.3218, 0.9649], ["Si", 0.3541, 0.5123, 0.6084], ["O", 0.8424, 0.8705, 0.79], ["Nb", 0.0987, 0.1593, 0.9374], ["O", 0.0001, 0.1278, 0.6885], ["O", 0.8663, 0.6984, 0.9665], ["Nb", 0.4522, 0.958, 0.657], ["O", 0.7769, 0.2425, 0.8123], ["O", 0.9768, 0.4872, 0.9628], ["O", 0.2239, 0.3453, 0.6008], ["Nb", 0.7269, 0.8525, 0.8175], ["Nb", 0.7014, 0.8415, 0.7585], ["Si", 0.2967, 0.7075, 0.8551], ["O", 0.3514, 0.1936, 0.9653], ["O", 0.9748, 0.8614, 0.6962], ["Nb", 0.3039, 0.9931, 0.8638], ["O", 0.6535, 0.0725, 0.8665], ["O", 0.8333, 0.9384, 0.6381], ["O", 0.4885, 0.9286, 0.7653], ["O", 0.5607, 0.8018, 0.7296], ["O", 0.4732, 0.8295, 0.6866], ["O", 0.6236, 0.9789, 0.6423], ["Nb", 0.7978, 0.1487, 0.8431], ["O", 0.9848, 0.4328, 0.7298], ["Si", 0.9376, 0.4705, 0.9323], ["O", 0.7339, 0.8642, 0.6882], ["Si", 0.8474, 0.6554, 0.903], ["O", 0.9224, 0.1007, 0.9225], ["O", 0.3719, 0.5307, 0.6412], ["O", 0.4637, 0.8002, 0.8591], ["Nb", 0.9193, 0.9608, 0.6726], ["O", 0.3375, 0.1662, 0.6021], ["O", 0.4057, 0.0134, 0.8365], ["O", 0.0422, 0.47, 0.654], ["O", 0.4779, 0.1371, 0.6439], ["O", 0.3042, 0.6159, 0.5979], ["O", 0.3099, 0.8285, 0.6414], ["O", 0.7838, 0.6065, 0.6931], ["O", 0.8599, 0.729, 0.5989], ["O", 0.4928, 0.5187, 0.5977], ["O", 0.5067, 0.4712, 0.9632], ["O", 0.8605, 0.0224, 0.8389], ["Si", 0.5007, 0.3269, 0.9547], ["Si", 0.3762, 0.9789, 0.774], ["Nb", 0.4228, 0.9104, 0.7219], ["O", 0.7231, 0.8342, 0.9616], ["O", 0.3016, 0.2608, 0.6518], ["O", 0.2594, 0.7143, 0.7286], ["Si", 0.3719, 0.1576, 0.9084], ["O", 0.6449, 0.8398, 0.5999], ["Nb", 0.0465, 0.3195, 0.6712], ["O", 0.3717, 0.0077, 0.9088], ["O", 0.2335, 0.7919, 0.8706], ["O", 0.4236, 0.7934, 0.9124], ["O", 0.5048, 0.6083, 0.6917], ["O", 0.8772, 0.3093, 0.9201], ["O", 0.0832, 0.6136, 0.781], ["O", 0.9661, 0.7045, 0.8794], ["Nb", 0.3483, 0.8556, 0.9443], ["Si", 0.699, 0.7094, 0.8653], ["O", 0.3375, 0.7052, 0.9628], ["O", 0.7975, 0.4437, 0.6533], ["Si", 0.487, 0.1642, 0.6119], ["O", 0.0256, 0.7157, 0.8251], ["O", 0.0488, 0.0251, 0.5986], ["O", 0.8733, 0.2583, 0.6894], ["O", 0.6217, 0.0757, 0.7174], ["Nb", 0.3987, 0.4453, 0.6702], ["O", 0.1929, 0.8455, 0.9611], ["Si", 0.9967, 0.7885, 0.8511], ["O", 0.9463, 0.296, 0.8636], ["Si", 0.8756, 0.7275, 0.7145], ["O", 0.8083, 0.1544, 0.9644], ["O", 0.558, 0.4231, 0.6683], ["O", 0.7603, 0.0303, 0.7618], ["O", 0.7518, 0.2623, 0.7577], ["O", 0.3743, 0.9797, 0.6932], ["O", 0.8701, 0.7911, 0.9201], ["Nb", 0.1762, 0.1703, 0.6239], ["O", 0.1544, 0.8447, 0.5981], ["O", 0.119, 0.9487, 0.8524], ["O", 0.702, 0.5966, 0.8852], ["O", 0.9984, 0.6864, 0.6424], ["O", 0.6047, 0.6833, 0.8388], ["O", 0.7835, 0.7556, 0.7363], ["Si", 0.8554, 0.8209, 0.952], ["O", 0.4877, 0.9921, 0.9637], ["Nb", 0.5717, 0.8989, 0.891], ["Si", 0.9475, 0.5212, 0.6367], ["O", 0.0495, 0.2275, 0.6402], ["O", 0.3277, 0.9879, 0.7435], ["O", 0.0858, 0.9908, 0.6468], ["O", 0.2218, 0.3941, 0.6881], ["O", 0.9981, 0.9812, 0.9611], ["O", 0.0782, 0.5432, 0.9127], ["O", 0.2319, 0.5482, 0.8674], ["O", 0.1407, 0.2861, 0.9638], ["Si", 0.7262, 0.9711, 0.6196], ["O", 0.154, 0.3218, 0.9081], ["O", 0.6889, 0.8236, 0.8846], ["O", 0.6572, 0.983, 0.8126], ["O", 0.8414, 0.5315, 0.9206], ["O", 0.8464, 0.7854, 0.8468], ["O", 0.2492, 0.6857, 0.8236], ["Si", 0.1503, 0.7246, 0.8062], ["O", 0.3779, 0.1826, 0.8762], ["O", 0.9531, 0.4924, 0.6053], ["O", 0.4896, 0.2978, 0.9223], ["O", 0.6175, 0.3057, 0.6008], ["O", 0.811, 0.116, 0.6027], ["O", 0.2416, 0.8767, 0.7918], ["Nb", 0.665, 0.1182, 0.7839], ["Si", 0.711, 0.4573, 0.678], ["Nb", 0.0168, 0.8305, 0.6191], ["O", 0.2113, 0.1133, 0.9172], ["Nb", 0.7675, 0.2555, 0.7194], ["O", 0.976, 0.6871, 0.7318], ["Si", 0.8105, 0.1491, 0.9329], ["Nb", 0.0886, 0.4145, 0.8893], ["O", 0.6895, 0.3507, 0.703], ["Si", 0.5736, 0.7735, 0.6976], ["Nb", 0.081, 0.6082, 0.743]]}, "definitions": "The barrier for holes is the channel's valence edge less the insulator's, and that for electrons is the insulator's conduction edge less the channel's. By our own rule, the glass's valence edge passes over one filled level for every 20 anions, which in oxides usually puts it 0.2 to 0.7 eV under the highest, and with nitrogen can put it further. Its conduction edge passes over up to as many empty levels that are spread over fewer than ten atoms.", "run_times": ["r²SCAN and HSE06 on the channel's crystal (4 atoms): 11 s on 16 vCPUs (Intel Xeon).", "melt, quench and vibrations of the glass with PET-MAD, 6 runs (104 atoms): 958 to 1,610 s each on 4 vCPUs (AMD EPYC, Intel Xeon).", "r²SCAN relaxation of the glass in the DFT code, 6 runs (104 atoms): 196 to 941 s each on 16 vCPUs (AMD EPYC, Intel Xeon).", "levels of the glass in the DFT code, once with HSE06 and twice with dielectric-dependent PBE0, 6 runs (104 atoms): 243 to 630 s each on 16 vCPUs (AMD EPYC, Intel Xeon).", "melt and quench of the insulator on the channel with PET-MAD, 10 runs (294 atoms): 771 to 1,895 s each on 16 vCPUs (AMD EPYC, Intel Xeon).", "r²SCAN relaxation of the stack in the DFT code, 10 runs (384 atoms): 396 to 852 s each on 16 vCPUs (AMD EPYC, Intel Xeon)."]}